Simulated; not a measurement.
{"material": "amorphous Tb₀.₈Ge₀.₂O₁.₁₆N₀.₂₉ on 4H-SiC", "family": "amorphous insulators on GaN and silicon carbide", "design": {"channel": "4H-SiC", "host": "Tb", "guest": "Ge", "share": 0.2, "nitrogen": 0.2}, "what": "one periodic stack of amorphous Tb₀.₈Ge₀.₂O₁.₁₆N₀.₂₉ and 4H-SiC(0001), with two interfaces", "formula": "Tb32C120Ge8H24N14O55Si120", "method": "Quenched from the melt with the learned potential PET-MAD, and partly relaxed in r²SCAN (our DFT code) with the channel's inner planes held. The barriers use this stack's line-up, HSE06 edges for the channel, and dielectric-dependent PBE0 edges for the vibrating glass. The channel is two mirrored halves, whose backs are capped with hydrogen and face each other across a gap.", "check_against_measurements": {"summary": "Barriers for holes were compared with 18 photoemission values from three groups, mostly of simple oxides on GaN. A change of insulator within one group's values was 0.63 eV off, against 1.03 eV for predicting no change, but among the metal oxides alone it was hardly better than predicting no change. Barriers for electrons failed the same check (1.6 eV off, no better than no change), and oxynitrides, the interface's own dipole and the other properties are unchecked.", "properties": {"barrier for holes": {"bar": "missed, with an error in a change of 0.63 eV, where 0.5 was allowed and predicting no change gives 1.03", "least_change_taken_as_resolved": "0.65 eV"}}, "failed": {"barrier for electrons": "an error in a change of 1.63 eV, against a bar of 0.50 and 1.60 for predicting no change"}}, "known_limit": "Against 12 measured cases on GaN and SiC, ten of this method's conduction edges were within about 0.8 eV, as often high as low. MgO's was about 3 eV too low, and that of an oxide of Al and Ti 1.5 eV too high. So a change in the barrier for electrons between insulators was no better than predicting none. Where our DFT code holds a lanthanide's 4f shell in the core, it uses pslibrary's PAW files with an added f projector. That projector was set by agreement with VASP, so a repeat in VASP isn't wholly independent.", "caveats": ["The learned potential treated Tb as Y. DFT has Tb with its 4f shell in the core, so the edges leave out any 4f levels.", "By our own rule, a cell is partly crystallised if its cations' strongest Bragg peak is over half a perfect crystal's. Glassy ones have 0.15 to 0.4 of it, and some lie between.", "The hybrid's gaps of these glasses can miss those of real films by about 2 eV either way. Silica's is 9.9 eV against a measured 8.9 (Afanas'ev and Stesmans, 2000), and MgO's barriers on GaN are 2.3 eV for holes and 0.1 for electrons, against a measured 1.2 and 2.8 (Supardan and colleagues, 2019)."], "quench_ps": 13.8, "partly_crystallised": false, "strongest_bragg_peak_of_the_cations": 0.495, "barriers_ev": {"electrons": 0.207, "holes": 0.785}, "r2scan_gap_at_one_k_point_ev": 0.726, "largest_force_left_ev_angstrom": 0.086, "structure_from_learned_potential": {"lattice_angstrom": [[9.228, 5.328, 0.0], [-9.228, 5.328, 0.0], [0.0, 0.0, 45.708]], "sites_fractional": [["Si", 0.9984, 0.5127, 0.6008], ["Si", 0.1742, 0.8401, 0.5993], ["Si", 0.998, 0.0033, 0.6019], ["Si", 0.1634, 0.3361, 0.6013], ["Si", 0.3312, 0.6626, 0.5988], ["Si", 0.3378, 0.1731, 0.6039], ["Si", 0.5096, 0.5013, 0.6029], ["Si", 0.6615, 0.8345, 0.6012], ["Si", 0.5007, 0.9993, 0.6004], ["Si", 0.6671, 0.3336, 0.5992], ["Si", 0.8317, 0.6697, 0.5919], ["Si", 0.8332, 0.1659, 0.5986], ["C", 0.1665, 0.6704, 0.5857], ["C", 0.3365, 0.0057, 0.5867], ["C", 0.1655, 0.1682, 0.588], ["C", 0.3359, 0.4971, 0.5869], ["C", 0.498, 0.8325, 0.5858], ["C", 0.5016, 0.3343, 0.5864], ["C", 0.6658, 0.6717, 0.5858], ["C", 0.8317, 0.9978, 0.5862], ["C", 0.6666, 0.1663, 0.5858], ["C", 0.8315, 0.5024, 0.5848], ["C", 0.0028, 0.8374, 0.5871], ["C", 0.9986, 0.3409, 0.5871], ["Si", 0.1668, 0.6671, 0.5444], ["Si", 0.3345, 0.0016, 0.5451], ["Si", 0.1669, 0.1675, 0.5458], ["Si", 0.3338, 0.4984, 0.5454], ["Si", 0.4999, 0.8335, 0.5447], ["Si", 0.4991, 0.3328, 0.5453], ["Si", 0.6652, 0.6672, 0.544], ["Si", 0.833, 0.9995, 0.5448], ["Si", 0.6659, 0.1661, 0.5446], ["Si", 0.8328, 0.4995, 0.5435], ["Si", 0.0012, 0.8351, 0.5442], ["Si", 0.0003, 0.3352, 0.5451], ["C", 0.1667, 0.5, 0.5308], ["C", 0.3333, 0.8333, 0.5308], ["C", 0.1667, 1.0, 0.5308], ["C", 0.3333, 0.3333, 0.5308], ["C", 0.5, 0.6667, 0.5308], ["C", 0.5, 0.1667, 0.5308], ["C", 0.6667, 0.5, 0.5308], ["C", 0.8333, 0.8333, 0.5308], ["C", 0.6667, 1.0, 0.5308], ["C", 0.8333, 0.3333, 0.5308], ["C", 0.0, 0.6667, 0.5308], ["C", 0.0, 0.1667, 0.5308], ["Si", 0.1667, 0.5, 0.4894], ["Si", 0.3333, 0.8333, 0.4894], ["Si", 0.1667, 1.0, 0.4894], ["Si", 0.3333, 0.3333, 0.4894], ["Si", 0.5, 0.6667, 0.4894], ["Si", 0.5, 0.1667, 0.4894], ["Si", 0.6667, 0.5, 0.4894], ["Si", 0.8333, 0.8333, 0.4894], ["Si", 0.6667, 1.0, 0.4894], ["Si", 0.8333, 0.3333, 0.4894], ["Si", 0.0, 0.6667, 0.4894], ["Si", 0.0, 0.1667, 0.4894], ["C", 0.1667, 0.6667, 0.4756], ["C", 0.3333, 0.0, 0.4756], ["C", 0.1667, 0.1667, 0.4756], ["C", 0.3333, 0.5, 0.4756], ["C", 0.5, 0.8333, 0.4756], ["C", 0.5, 0.3333, 0.4756], ["C", 0.6667, 0.6667, 0.4756], ["C", 0.8333, 0.0, 0.4756], ["C", 0.6667, 0.1667, 0.4756], ["C", 0.8333, 0.5, 0.4756], ["C", 0.0, 0.8333, 0.4756], ["C", 0.0, 0.3333, 0.4756], ["Si", 0.1667, 0.6667, 0.4343], ["Si", 0.3333, 0.0, 0.4343], ["Si", 0.1667, 0.1667, 0.4343], ["Si", 0.3333, 0.5, 0.4343], ["Si", 0.5, 0.8333, 0.4343], ["Si", 0.5, 0.3333, 0.4343], ["Si", 0.6667, 0.6667, 0.4343], ["Si", 0.8333, 0.0, 0.4343], ["Si", 0.6667, 0.1667, 0.4343], ["Si", 0.8333, 0.5, 0.4343], ["Si", 0.0, 0.8333, 0.4343], ["Si", 0.0, 0.3333, 0.4343], ["C", 1.0, 0.5, 0.4206], ["C", 0.1667, 0.8333, 0.4206], ["C", 0.0, 0.0, 0.4206], ["C", 0.1667, 0.3333, 0.4206], ["C", 0.3333, 0.6667, 0.4206], ["C", 0.3333, 0.1667, 0.4206], ["C", 0.5, 0.5, 0.4206], ["C", 0.6667, 0.8333, 0.4206], ["C", 0.5, 1.0, 0.4206], ["C", 0.6667, 0.3333, 0.4206], ["C", 0.8333, 0.6667, 0.4206], ["C", 0.8333, 0.1667, 0.4206], ["Si", 1.0, 0.5, 0.3792], ["Si", 0.1667, 0.8333, 0.3792], ["Si", 0.0, 0.0, 0.3792], ["Si", 0.1667, 0.3333, 0.3792], ["Si", 0.3333, 0.6667, 0.3792], ["Si", 0.3333, 0.1667, 0.3792], ["Si", 0.5, 0.5, 0.3792], ["Si", 0.6667, 0.8333, 0.3792], ["Si", 0.5, 1.0, 0.3792], ["Si", 0.6667, 0.3333, 0.3792], ["Si", 0.8333, 0.6667, 0.3792], ["Si", 0.8333, 0.1667, 0.3792], ["C", 0.1667, 0.6667, 0.3654], ["C", 0.3333, 0.0, 0.3654], ["C", 0.1667, 0.1667, 0.3654], ["C", 0.3333, 0.5, 0.3654], ["C", 0.5, 0.8333, 0.3654], ["C", 0.5, 0.3333, 0.3654], ["C", 0.6667, 0.6667, 0.3654], ["C", 0.8333, 0.0, 0.3654], ["C", 0.6667, 0.1667, 0.3654], ["C", 0.8333, 0.5, 0.3654], ["C", 0.0, 0.8333, 0.3654], ["C", 0.0, 0.3333, 0.3654], ["H", 0.1667, 0.6667, 0.342], ["H", 0.3333, 0.0, 0.342], ["H", 0.1667, 0.1667, 0.342], ["H", 0.3333, 0.5, 0.342], ["H", 0.5, 0.8333, 0.342], ["H", 0.5, 0.3333, 0.342], ["H", 0.6667, 0.6667, 0.342], ["H", 0.8333, 0.0, 0.342], ["H", 0.6667, 0.1667, 0.342], ["H", 0.8333, 0.5, 0.342], ["H", 0.0, 0.8333, 0.342], ["H", 0.0, 0.3333, 0.342], ["Si", 0.0, 0.5001, 0.9992], ["Si", 0.1692, 0.8331, 0.9977], ["Si", 0.0041, 0.0007, 0.999], ["Si", 0.1645, 0.3333, 0.9994], ["Si", 0.333, 0.6605, 0.0008], ["Si", 0.3357, 0.1697, 0.0014], ["Si", 0.5005, 0.5009, 0.0002], ["Si", 0.6678, 0.8339, 0.9979], ["Si", 0.5023, 0.999, 0.9994], ["Si", 0.6658, 0.3331, 0.0004], ["Si", 0.8363, 0.6666, 0.9992], ["Si", 0.8331, 0.1686, 0.9989], ["C", 0.1671, 0.6675, 0.0131], ["C", 0.3341, 0.9985, 0.013], ["C", 0.1665, 0.1677, 0.0137], ["C", 0.3311, 0.4958, 0.0148], ["C", 0.5006, 0.8318, 0.0133], ["C", 0.5014, 0.334, 0.0148], ["C", 0.6705, 0.6696, 0.0134], ["C", 0.8359, 0.0016, 0.0124], ["C", 0.6665, 0.1659, 0.0137], ["C", 0.8339, 0.4998, 0.0138], ["C", 0.0037, 0.834, 0.0129], ["C", 0.9992, 0.3337, 0.0136], ["Si", 0.1665, 0.6671, 0.0546], ["Si", 0.3333, 0.9998, 0.0547], ["Si", 0.167, 0.1672, 0.055], ["Si", 0.3326, 0.499, 0.0553], ["Si", 0.5005, 0.8331, 0.0546], ["Si", 0.5, 0.3333, 0.0553], ["Si", 0.6677, 0.6677, 0.0545], ["Si", 0.8338, 0.0002, 0.0542], ["Si", 0.6667, 0.1664, 0.0548], ["Si", 0.8334, 0.5, 0.0548], ["Si", 0.0007, 0.8333, 0.0545], ["Si", 0.9998, 0.3335, 0.0547], ["C", 0.1667, 0.5, 0.0687], ["C", 0.3333, 0.8333, 0.0687], ["C", 0.1667, 1.0, 0.0687], ["C", 0.3333, 0.3333, 0.0687], ["C", 0.5, 0.6667, 0.0687], ["C", 0.5, 0.1667, 0.0687], ["C", 0.6667, 0.5, 0.0687], ["C", 0.8333, 0.8333, 0.0687], ["C", 0.6667, 1.0, 0.0687], ["C", 0.8333, 0.3333, 0.0687], ["C", 0.0, 0.6667, 0.0687], ["C", 0.0, 0.1667, 0.0687], ["Si", 0.1667, 0.5, 0.1102], ["Si", 0.3333, 0.8333, 0.1102], ["Si", 0.1667, 1.0, 0.1102], ["Si", 0.3333, 0.3333, 0.1102], ["Si", 0.5, 0.6667, 0.1102], ["Si", 0.5, 0.1667, 0.1102], ["Si", 0.6667, 0.5, 0.1102], ["Si", 0.8333, 0.8333, 0.1102], ["Si", 0.6667, 1.0, 0.1102], ["Si", 0.8333, 0.3333, 0.1102], ["Si", 0.0, 0.6667, 0.1102], ["Si", 0.0, 0.1667, 0.1102], ["C", 0.1667, 0.6667, 0.124], ["C", 0.3333, 0.0, 0.124], ["C", 0.1667, 0.1667, 0.124], ["C", 0.3333, 0.5, 0.124], ["C", 0.5, 0.8333, 0.124], ["C", 0.5, 0.3333, 0.124], ["C", 0.6667, 0.6667, 0.124], ["C", 0.8333, 0.0, 0.124], ["C", 0.6667, 0.1667, 0.124], ["C", 0.8333, 0.5, 0.124], ["C", 0.0, 0.8333, 0.124], ["C", 0.0, 0.3333, 0.124], ["Si", 0.1667, 0.6667, 0.1653], ["Si", 0.3333, 0.0, 0.1653], ["Si", 0.1667, 0.1667, 0.1653], ["Si", 0.3333, 0.5, 0.1653], ["Si", 0.5, 0.8333, 0.1653], ["Si", 0.5, 0.3333, 0.1653], ["Si", 0.6667, 0.6667, 0.1653], ["Si", 0.8333, 0.0, 0.1653], ["Si", 0.6667, 0.1667, 0.1653], ["Si", 0.8333, 0.5, 0.1653], ["Si", 0.0, 0.8333, 0.1653], ["Si", 0.0, 0.3333, 0.1653], ["C", 1.0, 0.5, 0.1789], ["C", 0.1667, 0.8333, 0.1789], ["C", 0.0, 0.0, 0.1789], ["C", 0.1667, 0.3333, 0.1789], ["C", 0.3333, 0.6667, 0.1789], ["C", 0.3333, 0.1667, 0.1789], ["C", 0.5, 0.5, 0.1789], ["C", 0.6667, 0.8333, 0.1789], ["C", 0.5, 1.0, 0.1789], ["C", 0.6667, 0.3333, 0.1789], ["C", 0.8333, 0.6667, 0.1789], ["C", 0.8333, 0.1667, 0.1789], ["Si", 1.0, 0.5, 0.2203], ["Si", 0.1667, 0.8333, 0.2203], ["Si", 0.0, 0.0, 0.2203], ["Si", 0.1667, 0.3333, 0.2203], ["Si", 0.3333, 0.6667, 0.2203], ["Si", 0.3333, 0.1667, 0.2203], ["Si", 0.5, 0.5, 0.2203], ["Si", 0.6667, 0.8333, 0.2203], ["Si", 0.5, 1.0, 0.2203], ["Si", 0.6667, 0.3333, 0.2203], ["Si", 0.8333, 0.6667, 0.2203], ["Si", 0.8333, 0.1667, 0.2203], ["C", 0.1667, 0.6667, 0.2341], ["C", 0.3333, 0.0, 0.2341], ["C", 0.1667, 0.1667, 0.2341], ["C", 0.3333, 0.5, 0.2341], ["C", 0.5, 0.8333, 0.2341], ["C", 0.5, 0.3333, 0.2341], ["C", 0.6667, 0.6667, 0.2341], ["C", 0.8333, 0.0, 0.2341], ["C", 0.6667, 0.1667, 0.2341], ["C", 0.8333, 0.5, 0.2341], ["C", 0.0, 0.8333, 0.2341], ["C", 0.0, 0.3333, 0.2341], ["H", 0.1667, 0.6667, 0.2575], ["H", 0.3333, 0.0, 0.2575], ["H", 0.1667, 0.1667, 0.2575], ["H", 0.3333, 0.5, 0.2575], ["H", 0.5, 0.8333, 0.2575], ["H", 0.5, 0.3333, 0.2575], ["H", 0.6667, 0.6667, 0.2575], ["H", 0.8333, 0.0, 0.2575], ["H", 0.6667, 0.1667, 0.2575], ["H", 0.8333, 0.5, 0.2575], ["H", 0.0, 0.8333, 0.2575], ["H", 0.0, 0.3333, 0.2575], ["Tb", 0.7669, 0.5833, 0.7836], ["O", 0.7044, 0.3839, 0.695], ["O", 0.1763, 0.8385, 0.9608], ["N", 0.1522, 0.3447, 0.8935], ["N", 0.0739, 0.8952, 0.8239], ["N", 0.5012, 0.4995, 0.9644], ["N", 0.5467, 0.5142, 0.639], ["Tb", 0.1786, 0.8783, 0.7754], ["Tb", 0.8048, 0.9875, 0.6677], ["Tb", 0.1594, 0.5244, 0.8635], ["Tb", 0.7951, 0.1246, 0.8558], ["N", 0.2887, 0.198, 0.8577], ["Tb", 0.9584, 0.0104, 0.8011], ["O", 0.7773, 0.7331, 0.9071], ["N", 0.9783, 0.5356, 0.6385], ["N", 0.4598, 0.8743, 0.797], ["O", 0.9889, 0.994, 0.638], ["Tb", 0.8477, 0.9427, 0.9301], ["O", 0.0908, 0.5143, 0.7663], ["Tb", 0.7913, 0.2955, 0.7275], ["Tb", 0.0827, 0.1873, 0.7317], ["O", 0.9704, 0.712, 0.7599], ["O", 0.6485, 0.8325, 0.6372], ["N", 0.5811, 0.1071, 0.7475], ["Ge", 0.4531, 0.9573, 0.7261], ["O", 0.2942, 0.8176, 0.7433], ["O", 0.0014, 0.5019, 0.9635], ["Ge", 0.5342, 0.8363, 0.8284], ["O", 0.5057, 0.994, 0.6361], ["N", 0.4236, 0.2848, 0.9205], ["O", 0.4685, 0.6544, 0.9091], ["O", 0.7551, 0.154, 0.6863], ["O", 0.3278, 0.6417, 0.9658], ["O", 0.7186, 0.6905, 0.6982], ["O", 0.9642, 0.0123, 0.7009], ["O", 0.8287, 0.1777, 0.9631], ["O", 0.008, 0.6597, 0.8757], ["Tb", 0.6433, 0.1766, 0.9319], ["Tb", 0.5467, 0.6623, 0.7274], ["Ge", 0.0252, 0.7212, 0.8392], ["O", 0.9874, 0.7549, 0.6802], ["O", 0.3342, 0.0995, 0.8021], ["Tb", 0.6779, 0.9779, 0.7723], ["O", 0.561, 0.4606, 0.8673], ["Ge", 0.4713, 0.0088, 0.8748], ["O", 0.3813, 0.581, 0.6932], ["O", 0.1779, 0.6073, 0.913], ["O", 0.7217, 0.1709, 0.8133], ["O", 0.6897, 0.3413, 0.6344], ["Tb", 0.5691, 0.2104, 0.7902], ["Tb", 0.3427, 0.3975, 0.6642], ["O", 0.7795, 0.3905, 0.7714], ["Tb", 0.9526, 0.3515, 0.7974], ["Tb", 0.6618, 0.5141, 0.9361], ["O", 0.8498, 0.6638, 0.9635], ["Tb", 0.244, 0.0613, 0.9375], ["O", 0.7334, 0.913, 0.8202], ["O", 0.5029, 0.9988, 0.9637], ["N", 0.9181, 0.1543, 0.7706], ["O", 0.9909, 0.1064, 0.8489], ["Tb", 0.0121, 0.6555, 0.9283], ["O", 0.8087, 0.1232, 0.9075], ["N", 0.3449, 0.179, 0.6412], ["Ge", 0.251, 0.0357, 0.836], ["O", 0.6605, 0.3319, 0.9649], ["Tb", 0.6078, 0.6947, 0.8746], ["O", 0.7356, 0.7773, 0.7608], ["Tb", 0.3972, 0.788, 0.9315], ["O", 0.5523, 0.8654, 0.7152], ["N", 0.4457, 0.6399, 0.8357], ["O", 0.1816, 0.4111, 0.8191], ["Tb", 0.4301, 0.7918, 0.6671], ["O", 0.2017, 0.6856, 0.6845], ["Ge", 0.4559, 0.2775, 0.8825], ["O", 0.8231, 0.428, 0.9144], ["O", 0.8394, 0.6065, 0.8291], ["O", 0.1818, 0.8503, 0.6359], ["O", 0.3153, 0.6504, 0.6336], ["O", 0.5484, 0.4123, 0.7963], ["Tb", 0.911, 0.8135, 0.7258], ["O", 0.0212, 0.004, 0.9632], ["Tb", 0.7852, 0.4461, 0.8667], ["Tb", 0.3907, 0.4126, 0.8248], ["O", 0.9267, 0.3697, 0.8523], ["O", 0.0796, 0.0445, 0.9053], ["O", 0.8408, 0.1555, 0.634], ["O", 0.0263, 0.3561, 0.709], ["O", 0.6741, 0.8475, 0.9624], ["Tb", 0.169, 0.0288, 0.6705], ["O", 0.3619, 0.555, 0.7556], ["O", 0.3917, 0.9886, 0.6923], ["O", 0.13, 0.6539, 0.8231], ["O", 0.4077, 0.9887, 0.912], ["N", 0.5813, 0.2068, 0.8735], ["Tb", 0.959, 0.3398, 0.6623], ["O", 0.2515, 0.2265, 0.6982], ["N", 0.57, 0.9158, 0.8667], ["O", 0.147, 0.3386, 0.6375], ["Ge", 0.1224, 0.1797, 0.8775], ["Tb", 0.9898, 0.337, 0.9303], ["Tb", 0.2896, 0.6274, 0.793], ["O", 0.3065, 0.93, 0.8558], ["Tb", 0.2011, 0.5722, 0.725], ["O", 0.1495, 0.3271, 0.9634], ["Tb", 0.7441, 0.5564, 0.6645], ["Tb", 0.5567, 0.1804, 0.6664], ["O", 0.0848, 0.0074, 0.7589], ["Tb", 0.3316, 0.4528, 0.9327], ["Ge", 0.0878, 0.696, 0.6592]]}, "structure_after_r2scan": {"lattice_angstrom": [[9.228, 5.328, 0.0], [-9.228, 5.328, 0.0], [0.0, 0.0, 45.708]], "sites_fractional": [["Si", 0.9982, 0.5105, 0.5999], ["Si", 0.1757, 0.8378, 0.5989], ["Si", 0.0016, 0.003, 0.6011], ["Si", 0.164, 0.3356, 0.6015], ["Si", 0.3321, 0.6621, 0.5985], ["Si", 0.3382, 0.1706, 0.6037], ["Si", 0.512, 0.5, 0.6034], ["Si", 0.6634, 0.8332, 0.601], ["Si", 0.5018, 0.9974, 0.6001], ["Si", 0.6658, 0.3298, 0.5992], ["Si", 0.8333, 0.6677, 0.5913], ["Si", 0.8347, 0.166, 0.5986], ["C", 0.1674, 0.6688, 0.5853], ["C", 0.3374, 0.0039, 0.5865], ["C", 0.1675, 0.1685, 0.5877], ["C", 0.337, 0.4968, 0.5871], ["C", 0.4994, 0.8311, 0.5857], ["C", 0.502, 0.3328, 0.5864], ["C", 0.6676, 0.6705, 0.5859], ["C", 0.8335, 0.9978, 0.5863], ["C", 0.6675, 0.1645, 0.5856], ["C", 0.8302, 0.4992, 0.5844], ["C", 0.0042, 0.8356, 0.5869], ["C", 0.9994, 0.3394, 0.5868], ["Si", 0.1671, 0.6668, 0.5443], ["Si", 0.3348, 0.0013, 0.5452], ["Si", 0.1673, 0.1678, 0.5458], ["Si", 0.3342, 0.4981, 0.5456], ["Si", 0.5002, 0.8333, 0.5447], ["Si", 0.499, 0.3324, 0.5454], ["Si", 0.6654, 0.667, 0.544], ["Si", 0.8332, 0.9996, 0.5449], ["Si", 0.6658, 0.1656, 0.5446], ["Si", 0.8321, 0.4987, 0.5432], ["Si", 0.0013, 0.8345, 0.5439], ["Si", 0.0006, 0.335, 0.5451], ["C", 0.1667, 0.5, 0.5308], ["C", 0.3333, 0.8333, 0.5308], ["C", 0.1667, 1.0, 0.5308], ["C", 0.3333, 0.3333, 0.5308], ["C", 0.5, 0.6667, 0.5308], ["C", 0.5, 0.1667, 0.5308], ["C", 0.6667, 0.5, 0.5308], ["C", 0.8333, 0.8333, 0.5308], ["C", 0.6667, 1.0, 0.5308], ["C", 0.8333, 0.3333, 0.5308], ["C", 0.0, 0.6667, 0.5308], ["C", 0.0, 0.1667, 0.5308], ["Si", 0.1667, 0.5, 0.4894], ["Si", 0.3333, 0.8333, 0.4894], ["Si", 0.1667, 1.0, 0.4894], ["Si", 0.3333, 0.3333, 0.4894], ["Si", 0.5, 0.6667, 0.4894], ["Si", 0.5, 0.1667, 0.4894], ["Si", 0.6667, 0.5, 0.4894], ["Si", 0.8333, 0.8333, 0.4894], ["Si", 0.6667, 1.0, 0.4894], ["Si", 0.8333, 0.3333, 0.4894], ["Si", 0.0, 0.6667, 0.4894], ["Si", 0.0, 0.1667, 0.4894], ["C", 0.1667, 0.6667, 0.4756], ["C", 0.3333, 0.0, 0.4756], ["C", 0.1667, 0.1667, 0.4756], ["C", 0.3333, 0.5, 0.4756], ["C", 0.5, 0.8333, 0.4756], ["C", 0.5, 0.3333, 0.4756], ["C", 0.6667, 0.6667, 0.4756], ["C", 0.8333, 0.0, 0.4756], ["C", 0.6667, 0.1667, 0.4756], ["C", 0.8333, 0.5, 0.4756], ["C", 0.0, 0.8333, 0.4756], ["C", 0.0, 0.3333, 0.4756], ["Si", 0.1667, 0.6667, 0.4343], ["Si", 0.3333, 0.0, 0.4343], ["Si", 0.1667, 0.1667, 0.4343], ["Si", 0.3333, 0.5, 0.4343], ["Si", 0.5, 0.8333, 0.4343], ["Si", 0.5, 0.3333, 0.4343], ["Si", 0.6667, 0.6667, 0.4343], ["Si", 0.8333, 0.0, 0.4343], ["Si", 0.6667, 0.1667, 0.4343], ["Si", 0.8333, 0.5, 0.4343], ["Si", 0.0, 0.8333, 0.4343], ["Si", 0.0, 0.3333, 0.4343], ["C", 1.0, 0.5, 0.4206], ["C", 0.1667, 0.8333, 0.4206], ["C", 0.0, 0.0, 0.4206], ["C", 0.1667, 0.3333, 0.4206], ["C", 0.3333, 0.6667, 0.4206], ["C", 0.3333, 0.1667, 0.4206], ["C", 0.5, 0.5, 0.4206], ["C", 0.6667, 0.8333, 0.4206], ["C", 0.5, 1.0, 0.4206], ["C", 0.6667, 0.3333, 0.4206], ["C", 0.8333, 0.6667, 0.4206], ["C", 0.8333, 0.1667, 0.4206], ["Si", 1.0, 0.5, 0.3792], ["Si", 0.1667, 0.8333, 0.3792], ["Si", 0.0, 0.0, 0.3792], ["Si", 0.1667, 0.3333, 0.3792], ["Si", 0.3333, 0.6667, 0.3792], ["Si", 0.3333, 0.1667, 0.3792], ["Si", 0.5, 0.5, 0.3792], ["Si", 0.6667, 0.8333, 0.3792], ["Si", 0.5, 1.0, 0.3792], ["Si", 0.6667, 0.3333, 0.3792], ["Si", 0.8333, 0.6667, 0.3792], ["Si", 0.8333, 0.1667, 0.3792], ["C", 0.1667, 0.6667, 0.3654], ["C", 0.3333, 0.0, 0.3654], ["C", 0.1667, 0.1667, 0.3654], ["C", 0.3333, 0.5, 0.3654], ["C", 0.5, 0.8333, 0.3654], ["C", 0.5, 0.3333, 0.3654], ["C", 0.6667, 0.6667, 0.3654], ["C", 0.8333, 0.0, 0.3654], ["C", 0.6667, 0.1667, 0.3654], ["C", 0.8333, 0.5, 0.3654], ["C", 0.0, 0.8333, 0.3654], ["C", 0.0, 0.3333, 0.3654], ["H", 0.1667, 0.6667, 0.342], ["H", 0.3333, 0.0, 0.342], ["H", 0.1667, 0.1667, 0.342], ["H", 0.3333, 0.5, 0.342], ["H", 0.5, 0.8333, 0.342], ["H", 0.5, 0.3333, 0.342], ["H", 0.6667, 0.6667, 0.342], ["H", 0.8333, 0.0, 0.342], ["H", 0.6667, 0.1667, 0.342], ["H", 0.8333, 0.5, 0.342], ["H", 0.0, 0.8333, 0.342], ["H", 0.0, 0.3333, 0.342], ["Si", 0.9971, 0.4965, 0.9993], ["Si", 0.1618, 0.8274, 0.9978], ["Si", 0.002, 0.998, 0.9987], ["Si", 0.1622, 0.3338, 0.9993], ["Si", 0.3305, 0.6618, 0.9994], ["Si", 0.3356, 0.1703, 0.0085], ["Si", 0.4954, 0.4998, 0.9992], ["Si", 0.6661, 0.8323, 0.9982], ["Si", 0.5024, 0.9997, 1.0], ["Si", 0.6653, 0.3322, 0.0006], ["Si", 0.8327, 0.6647, 0.9986], ["Si", 0.8296, 0.1675, 0.9991], ["C", 0.1651, 0.6655, 0.0128], ["C", 0.331, 0.9979, 0.0122], ["C", 0.1656, 0.1671, 0.0133], ["C", 0.3286, 0.4972, 0.0141], ["C", 0.4989, 0.8313, 0.013], ["C", 0.5013, 0.3354, 0.0151], ["C", 0.6668, 0.6671, 0.0129], ["C", 0.8345, 0.0003, 0.0119], ["C", 0.6645, 0.1656, 0.0143], ["C", 0.8322, 0.4992, 0.0135], ["C", 0.9997, 0.8319, 0.0129], ["C", 0.9969, 0.3313, 0.0138], ["Si", 0.1657, 0.666, 0.0544], ["Si", 0.3327, 0.9989, 0.0556], ["Si", 0.1659, 0.1671, 0.0558], ["Si", 0.3322, 0.5, 0.0548], ["Si", 0.5005, 0.8326, 0.0545], ["Si", 0.501, 0.3346, 0.0562], ["Si", 0.6669, 0.6673, 0.0542], ["Si", 0.8332, 0.9994, 0.0541], ["Si", 0.6671, 0.1665, 0.0551], ["Si", 0.8334, 0.4999, 0.0547], ["Si", 0.999, 0.832, 0.0544], ["Si", 0.9994, 0.3335, 0.0548], ["C", 0.1667, 0.5, 0.0687], ["C", 0.3333, 0.8333, 0.0687], ["C", 0.1667, 1.0, 0.0687], ["C", 0.3333, 0.3333, 0.0687], ["C", 0.5, 0.6667, 0.0687], ["C", 0.5, 0.1667, 0.0687], ["C", 0.6667, 0.5, 0.0687], ["C", 0.8333, 0.8333, 0.0687], ["C", 0.6667, 1.0, 0.0687], ["C", 0.8333, 0.3333, 0.0687], ["C", 0.0, 0.6667, 0.0687], ["C", 0.0, 0.1667, 0.0687], ["Si", 0.1667, 0.5, 0.1102], ["Si", 0.3333, 0.8333, 0.1102], ["Si", 0.1667, 1.0, 0.1102], ["Si", 0.3333, 0.3333, 0.1102], ["Si", 0.5, 0.6667, 0.1102], ["Si", 0.5, 0.1667, 0.1102], ["Si", 0.6667, 0.5, 0.1102], ["Si", 0.8333, 0.8333, 0.1102], ["Si", 0.6667, 1.0, 0.1102], ["Si", 0.8333, 0.3333, 0.1102], ["Si", 0.0, 0.6667, 0.1102], ["Si", 0.0, 0.1667, 0.1102], ["C", 0.1667, 0.6667, 0.124], ["C", 0.3333, 0.0, 0.124], ["C", 0.1667, 0.1667, 0.124], ["C", 0.3333, 0.5, 0.124], ["C", 0.5, 0.8333, 0.124], ["C", 0.5, 0.3333, 0.124], ["C", 0.6667, 0.6667, 0.124], ["C", 0.8333, 0.0, 0.124], ["C", 0.6667, 0.1667, 0.124], ["C", 0.8333, 0.5, 0.124], ["C", 0.0, 0.8333, 0.124], ["C", 0.0, 0.3333, 0.124], ["Si", 0.1667, 0.6667, 0.1653], ["Si", 0.3333, 0.0, 0.1653], ["Si", 0.1667, 0.1667, 0.1653], ["Si", 0.3333, 0.5, 0.1653], ["Si", 0.5, 0.8333, 0.1653], ["Si", 0.5, 0.3333, 0.1653], ["Si", 0.6667, 0.6667, 0.1653], ["Si", 0.8333, 0.0, 0.1653], ["Si", 0.6667, 0.1667, 0.1653], ["Si", 0.8333, 0.5, 0.1653], ["Si", 0.0, 0.8333, 0.1653], ["Si", 0.0, 0.3333, 0.1653], ["C", 1.0, 0.5, 0.1789], ["C", 0.1667, 0.8333, 0.1789], ["C", 0.0, 0.0, 0.1789], ["C", 0.1667, 0.3333, 0.1789], ["C", 0.3333, 0.6667, 0.1789], ["C", 0.3333, 0.1667, 0.1789], ["C", 0.5, 0.5, 0.1789], ["C", 0.6667, 0.8333, 0.1789], ["C", 0.5, 1.0, 0.1789], ["C", 0.6667, 0.3333, 0.1789], ["C", 0.8333, 0.6667, 0.1789], ["C", 0.8333, 0.1667, 0.1789], ["Si", 1.0, 0.5, 0.2203], ["Si", 0.1667, 0.8333, 0.2203], ["Si", 0.0, 0.0, 0.2203], ["Si", 0.1667, 0.3333, 0.2203], ["Si", 0.3333, 0.6667, 0.2203], ["Si", 0.3333, 0.1667, 0.2203], ["Si", 0.5, 0.5, 0.2203], ["Si", 0.6667, 0.8333, 0.2203], ["Si", 0.5, 1.0, 0.2203], ["Si", 0.6667, 0.3333, 0.2203], ["Si", 0.8333, 0.6667, 0.2203], ["Si", 0.8333, 0.1667, 0.2203], ["C", 0.1667, 0.6667, 0.2341], ["C", 0.3333, 0.0, 0.2341], ["C", 0.1667, 0.1667, 0.2341], ["C", 0.3333, 0.5, 0.2341], ["C", 0.5, 0.8333, 0.2341], ["C", 0.5, 0.3333, 0.2341], ["C", 0.6667, 0.6667, 0.2341], ["C", 0.8333, 0.0, 0.2341], ["C", 0.6667, 0.1667, 0.2341], ["C", 0.8333, 0.5, 0.2341], ["C", 0.0, 0.8333, 0.2341], ["C", 0.0, 0.3333, 0.2341], ["H", 0.1667, 0.6667, 0.2575], ["H", 0.3333, 0.0, 0.2575], ["H", 0.1667, 0.1667, 0.2575], ["H", 0.3333, 0.5, 0.2575], ["H", 0.5, 0.8333, 0.2575], ["H", 0.5, 0.3333, 0.2575], ["H", 0.6667, 0.6667, 0.2575], ["H", 0.8333, 0.0, 0.2575], ["H", 0.6667, 0.1667, 0.2575], ["H", 0.8333, 0.5, 0.2575], ["H", 0.0, 0.8333, 0.2575], ["H", 0.0, 0.3333, 0.2575], ["Tb", 0.7666, 0.5605, 0.7845], ["O", 0.7717, 0.3786, 0.6914], ["O", 0.1636, 0.8291, 0.9615], ["N", 0.1345, 0.3031, 0.8933], ["N", 0.0657, 0.8657, 0.8231], ["N", 0.4867, 0.4895, 0.9635], ["N", 0.5511, 0.5122, 0.6395], ["Tb", 0.1866, 0.8603, 0.7765], ["Tb", 0.8206, 0.99, 0.6659], ["Tb", 0.1436, 0.4879, 0.8633], ["Tb", 0.7743, 0.0828, 0.8559], ["N", 0.2759, 0.171, 0.8578], ["Tb", 0.9245, 0.9513, 0.797], ["O", 0.7807, 0.7101, 0.9041], ["N", 0.9718, 0.5369, 0.6367], ["N", 0.4273, 0.8361, 0.7975], ["O", 0.9973, 0.9932, 0.6371], ["Tb", 0.8505, 0.9123, 0.9288], ["O", 0.0651, 0.459, 0.7627], ["Tb", 0.8079, 0.2703, 0.7304], ["Tb", 0.0862, 0.1659, 0.7325], ["O", 0.9753, 0.6925, 0.7619], ["O", 0.6533, 0.8298, 0.6373], ["N", 0.5676, 0.0895, 0.7476], ["Ge", 0.4472, 0.9333, 0.7268], ["O", 0.2817, 0.7892, 0.7413], ["O", 0.9958, 0.4906, 0.9638], ["Ge", 0.4996, 0.799, 0.8296], ["O", 0.509, 0.9898, 0.6357], ["N", 0.4201, 0.2633, 0.9206], ["O", 0.4919, 0.6371, 0.9086], ["O", 0.7393, 0.1194, 0.6876], ["O", 0.3297, 0.6531, 0.9637], ["O", 0.7113, 0.6193, 0.7069], ["O", 0.9662, 0.9906, 0.7009], ["O", 0.8163, 0.1738, 0.9637], ["O", 0.0099, 0.6283, 0.8752], ["Tb", 0.6328, 0.1738, 0.9319], ["Tb", 0.5443, 0.6347, 0.7311], ["Ge", 0.0152, 0.6928, 0.8392], ["O", 0.987, 0.7467, 0.6789], ["O", 0.3248, 0.0858, 0.803], ["Tb", 0.6537, 0.9492, 0.7733], ["O", 0.548, 0.4311, 0.8657], ["Ge", 0.4539, 0.9794, 0.8762], ["O", 0.3926, 0.5759, 0.694], ["O", 0.1534, 0.5423, 0.9129], ["O", 0.7025, 0.1298, 0.8122], ["O", 0.6864, 0.3301, 0.6346], ["Tb", 0.5595, 0.1921, 0.7901], ["Tb", 0.3408, 0.3836, 0.6641], ["O", 0.7741, 0.3647, 0.7732], ["Tb", 0.9374, 0.3102, 0.7984], ["Tb", 0.6516, 0.5076, 0.9353], ["O", 0.841, 0.6642, 0.9626], ["Tb", 0.2362, 0.0388, 0.9358], ["O", 0.7013, 0.8661, 0.8233], ["O", 0.502, 0.9997, 0.9644], ["N", 0.8982, 0.1171, 0.7691], ["O", 0.9695, 0.0621, 0.8486], ["Tb", 0.0221, 0.6363, 0.928], ["O", 0.7864, 0.0768, 0.9087], ["N", 0.3435, 0.174, 0.6409], ["Ge", 0.237, 0.0098, 0.8362], ["O", 0.6521, 0.3294, 0.9653], ["Tb", 0.6143, 0.6727, 0.8696], ["O", 0.7468, 0.7672, 0.7645], ["Tb", 0.4729, 0.8062, 0.9337], ["O", 0.5535, 0.8433, 0.7227], ["N", 0.4152, 0.6021, 0.8364], ["O", 0.1613, 0.37, 0.818], ["Tb", 0.4379, 0.7791, 0.6677], ["O", 0.1918, 0.6569, 0.6831], ["Ge", 0.4436, 0.252, 0.8823], ["O", 0.8154, 0.4063, 0.9148], ["O", 0.8235, 0.5879, 0.8315], ["O", 0.1854, 0.8462, 0.6356], ["O", 0.3159, 0.6527, 0.6333], ["O", 0.5404, 0.3962, 0.7942], ["Tb", 0.9159, 0.7886, 0.7262], ["O", 0.0253, 0.0046, 0.963], ["Tb", 0.7759, 0.4194, 0.8676], ["Tb", 0.3742, 0.3784, 0.8235], ["O", 0.9069, 0.3308, 0.8525], ["O", 0.0735, 0.0033, 0.9036], ["O", 0.8417, 0.1586, 0.6341], ["O", 0.0283, 0.3254, 0.7069], ["O", 0.667, 0.8397, 0.9619], ["Tb", 0.1713, 0.0172, 0.6701], ["O", 0.347, 0.5163, 0.7557], ["O", 0.3957, 0.9593, 0.6913], ["O", 0.0998, 0.6087, 0.821], ["O", 0.3934, 0.956, 0.9135], ["N", 0.5672, 0.1783, 0.8742], ["Tb", 0.9409, 0.3407, 0.6639], ["O", 0.2592, 0.2124, 0.699], ["N", 0.5437, 0.8803, 0.8676], ["O", 0.1484, 0.3386, 0.6375], ["Ge", 0.1048, 0.1419, 0.8762], ["Tb", 0.9775, 0.3112, 0.9297], ["Tb", 0.2633, 0.585, 0.7924], ["O", 0.2913, 0.9042, 0.8563], ["Tb", 0.1979, 0.5458, 0.7237], ["O", 0.1447, 0.3212, 0.9636], ["Tb", 0.7516, 0.5419, 0.6648], ["Tb", 0.5648, 0.163, 0.6675], ["O", 0.0837, 0.983, 0.7586], ["Tb", 0.3164, 0.4454, 0.9304], ["Ge", 0.091, 0.6892, 0.6581]]}, "definitions": "The barrier for holes is the channel's valence edge less the insulator's, and that for electrons is the insulator's conduction edge less the channel's. By our own rule, the glass's valence edge passes over one filled level for every 20 anions, which in oxides usually puts it 0.2 to 0.7 eV under the highest, and with nitrogen can put it further. Its conduction edge passes over up to as many empty levels that are spread over fewer than ten atoms.", "run_times": ["r²SCAN and HSE06 on the channel's crystal in our DFT code (8 atoms): 8 s on 16 vCPUs (Intel Xeon).", "melt, quench and vibrations of the glass with PET-MAD, 6 runs (98 atoms): 999 to 2,184 s each on 4 vCPUs (AMD EPYC, Intel Xeon).", "r²SCAN relaxation of the glass in our DFT code, 6 runs (98 atoms): 214 to 774 s each on 16 vCPUs (AMD EPYC, Intel Xeon).", "levels of the glass in our DFT code, once with HSE06 and twice with dielectric-dependent PBE0, 6 runs (98 atoms): 334 to 624 s each on 16 vCPUs (Intel Xeon).", "melt and quench of the insulator on the channel with PET-MAD, 10 runs (277 atoms): 549 to 6,176 s each on 16 vCPUs (AMD EPYC, Intel Xeon).", "r²SCAN relaxation of the stack in our DFT code, 10 runs (373 atoms): 424 to 878 s each on 16 vCPUs (AMD EPYC, Intel Xeon)."]}